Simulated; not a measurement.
{"formula": "Ag(HF2)2F2", "space_group": "C2/m", "property": "magnetic ground state among collinear orders", "method": {"name": "r²SCAN+rVV10", "program": "dft", "known_error": "On insulators without a U in our tests, it told rightly whether a magnet has a net moment or is an antiferromagnet in 124 of 135, missed measured ordered moments by 0.4 μB on average, and gave an order to 9 of 22 that really have none. Its competing phases and elements may have used any of our builds. Put on one zero, their energies agreed within 0.13 meV per atom in nine of ten, but about one magnetic run in fifty ended in another state."}, "notes": ["The moments are spins alone, and a site's is that within a sphere whose radius is about 0.4 of its atom's shortest bond.", "A label such as F2 counts that element's sites, in the structure's order.", "Without a U, the gap in r²SCAN+rVV10 of a compound with moments on an open d shell can be several times too narrow."], "caution": "Some of these results are doubtful; see the notes after them.", "values": {"magnetic_order": "antiferromagnetic", "kind_of_order_is_decided_in_this_method": true, "net_moment_μB_per_formula_unit": 0.0, "site_moments_μB": {"Ag": [0.44, -0.44], "F2": [0.09, -0.09]}, "list_of_orders": [{"order": "the ground state's order (spins opposed in all of the Ag–Ag pairs at 4.75 Å, half at 5.08 Å and half at 5.47 Å)", "energy_meV_per_magnetic_atom": -1.6}, {"order": "spins opposed in half of the Ag–Ag pairs at 4.75 Å, half at 5.08 Å and half at 5.47 Å", "energy_meV_per_magnetic_atom": -1.5}, {"order": "spins opposed in none of the Ag–Ag pairs at 4.75 Å, half at 5.08 Å and half at 5.47 Å", "energy_meV_per_magnetic_atom": -1.3}, {"order": "spins opposed in all of the Ag–Ag pairs at 4.75 Å, all at 5.08 Å and none at 5.47 Å", "energy_meV_per_magnetic_atom": -0.5}, {"order": "parallel spins", "energy_meV_per_magnetic_atom": 0}]}, "structure": {"cell": {"a": 8.345, "b": 5.79, "c": 4.743, "beta": 117.66}, "sites": [["Ag", "2a", 0, 0, 0], ["H", "4f", 0.25, 0.25, 0.5], ["F", "4i", 0.2219, 0, 0.9878], ["F", "8j", 0.0979, 0.2504, 0.339]], "relaxed_in": "r²SCAN+rVV10", "starting_structure": "a calculated one from the Alexandria database"}, "ground_state": {"method": "r²SCAN+rVV10", "program": "dft", "energy_above_hull_meV_per_atom": 56}, "notes_on_the_results": {"notes": ["By their coarse meshes of k-points, the list's energies can be several meV off.", "The crystal's relaxation began in space group C2/c with 18 atoms in the primitive cell, and ended within 0.03 Å of the higher symmetry of space group C2/m.", "Spins are opposed in all of the Ag–Ag pairs at 4.74 Å and in half at 5.08 Å. The spins form alternating (1 1 −1) layers, 3.7 Å apart.", "This is the lowest state found from 15 collinear starts. The list's distances and energies, per Ag, are from rougher runs with fewer k-points, on the structure relaxed from parallel spins. With the two compared states relaxed and with the full k-points, this state lies 1.8 meV per Ag below parallel spins. The list leaves out further states, from −0.2 up.", "In its magnetic order, a distortion strains the crystal by up to 0.3% and shifts atoms by up to 0.01 Å, which is averaged out in the structure that is given."]}}